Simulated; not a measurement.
{"formula": "Li5Co3O8", "space_group": "P1", "property": "relaxed structure and formation energy", "method": {"name": "r²SCAN+U (U = 2.3 eV on Co)", "program": "dft", "known_error": "On oxides and halides with a U in our tests, it missed measured formation enthalpies by 0.03 eV per atom and volumes by 1% on average. Its competing phases and elements may have used any of our builds. Put on one zero, their energies agreed within 0.13 meV per atom in nine of ten, but about one magnetic run in fifty ended in another state."}, "notes": ["A learned potential took the relaxation's first steps, and DFT finished it. No distortion of lower symmetry was looked for, except any that an order of spins or orbitals brings, so the crystal may be unstable against one.", "The hull is built from a list of measured and predicted phases of these elements, in the same method. Most of those were relaxed by a learned potential and then loosely by DFT, which in a few left the potential's cell as it was.", "The energies of the metals with a U, and of O₂, F₂ and Cl₂, each have a shift that is fitted to measured formation enthalpies.", "A label such as Li1 counts that element's sites, in the structure's order.", "The crystal's structure is within 0.1 Å of space group P-1.", "The formation energy is relative to bcc Li, Co's fitted energy and O₂'s fitted energy.", "Its gap is called direct or indirect in the zone of the magnetic cell, which is twice as large as the crystal's primitive cell and folds its bands.", "In our tests on oxides, the gap in r²SCAN with a U missed measured ones by 0.5 eV on average, and was about as often too wide as too narrow.", "r²SCAN+U can choose the wrong magnetic order, or give one to a crystal that really has none.", "With a U, an order of the d orbitals can distort a crystal far more than it really does."], "caution": "Some of these results are doubtful; see the notes after them.", "values": {"formation_energy_eV_per_atom": -1.679, "energy_above_hull_meV_per_atom": 7, "band_gap_eV": 1.35, "gap_is_direct": false, "least_direct_gap_eV": 1.41, "density_g_per_cm3": 4.44, "volume_Å3_per_atom": 7.93, "magnetic_order": "antiferromagnetic", "kind_of_order_is_decided_in_this_method": true, "net_moment_μB_per_formula_unit": 0.0, "dimensions_of_bonding": 3, "is_polar": false, "nearest_neighbours_Å": {"Co–O": 1.81, "Li–O": 1.97}, "neighbours": {"Li1, Li2, Li4 and Li5": "6 O at 1.97 to 2.16 Å [LiO₆ octahedron, angles 80 to 100°]", "Li3": "6 O (2 at 1.99, 3 at 2.01 and 1 at 2.07 Å) [LiO₆ octahedron, angles 82 to 97°]", "Co1 and Co3": "6 O at 1.81 to 1.95 Å [CoO₆ octahedron, angles 83 to 96°]", "Co2": "6 O at 1.89 to 1.93 Å [CoO₆ octahedron, angles 83 to 96°]", "O1, O2, O3, O4, O6 and O7": "2 Co at 1.81 to 1.92 Å and 4 Li at 1.97 to 2.16 Å", "O5 and O8": "3 Co at 1.90 to 1.95 Å and 3 Li at 2.09 to 2.15 Å"}, "shortest_distances_of_other_pairs_Å": {"Li–Li": 2.71, "Li–Co": 2.76, "Co–Co": 2.77}, "lowest_mixture_of_other_formulas": [{"formula": "Li2CoO3", "space_group": "C2/m", "share_of_atoms": 0.75, "formation_energy_eV_per_atom": -1.682, "structure_is_from": "the Materials Project"}, {"formula": "LiCoO2", "space_group": "R-3m", "share_of_atoms": 0.25, "formation_energy_eV_per_atom": -1.699, "structure_is_from": "the Materials Project"}], "energy_above_that_mixture_meV_per_atom": 7}, "structure": {"cell": {"a": 4.852, "b": 4.936, "c": 5.618, "alpha": 73.03, "beta": 89.75, "gamma": 80.9}, "sites": [["Li", "1a", 0, 0, 0], ["Li", "1a", 0.009, 0.9885, 0.5148], ["Li", "1a", 0.2544, 0.4914, 0.8805], ["Li", "1a", 0.4884, 0.9967, 0.765], ["Li", "1a", 0.5001, 0.9996, 0.2501], ["Co", "1a", 0.2495, 0.4974, 0.3845], ["Co", "1a", 0.7488, 0.4953, 0.6343], ["Co", "1a", 0.7536, 0.4972, 0.1272], ["O", "1a", 0.1039, 0.2785, 0.204], ["O", "1a", 0.116, 0.2716, 0.672], ["O", "1a", 0.3839, 0.7176, 0.5582], ["O", "1a", 0.3888, 0.7152, 0.0911], ["O", "1a", 0.6188, 0.2792, 0.4336], ["O", "1a", 0.6428, 0.2661, 0.9433], ["O", "1a", 0.8511, 0.7202, 0.8315], ["O", "1a", 0.8853, 0.7175, 0.3268]], "relaxed_in": "r²SCAN+U (U = 2.3 eV on Co)", "before_relaxation": {"source": "a calculated one from the Alexandria database", "space_group": "P-1", "cell": {"a": 4.898, "b": 4.992, "c": 5.679, "alpha": 73.24, "beta": 89.96, "gamma": 81.03}, "sites": [["Li", "1a", 0, 0, 0], ["Li", "2i", 0.2416, 0.4993, 0.8796], ["Li", "2i", 0.2462, 0.5055, 0.3697], ["Co", "1b", 0, 0, 0.5], ["Co", "2i", 0.4998, 0.9993, 0.754], ["O", "2i", 0.1367, 0.222, 0.2099], ["O", "2i", 0.1388, 0.2183, 0.6785], ["O", "2i", 0.3672, 0.7826, 0.5543], ["O", "2i", 0.3976, 0.7749, 0.0576]]}}, "notes_on_the_results": {"notes": ["The crystal's relaxation began in space group P-1 with 16 atoms in the primitive cell, and didn't keep that symmetry.", "Through their 6 O, Li1 and Li4 each share edges with 8 Li and 4 Co, and corners with 1 Li (Li–O–Li 171 to 172°) and 5 Co. Through their 6 O, Li2 and Li5 each share edges with 7 Li and 5 Co, and corners with 2 Li (Li–O–Li 167 to 171°) and 4 Co. Through its 6 O, Li3 shares edges with 6 Li and 6 Co, and corners with 6 Li (Li–O–Li 167 to 172°). Through its 6 O, each Co shares edges with 8 Li and 4 Co, and corners with 6 Li.", "Another structure of this formula, one from the Materials Project in space group P2/m, is level with the crystal, and has nearly the same volume.", "Occupations of the d shells' natural orbitals, out of 1 for each spin, with U = 2.3 eV on Co: Co1, majority 1.00 × 3, 0.56, 0.50 and minority 0.99 × 2, 0.51, 0.34, 0.22; Co2, 0.99 × 2, 0.98, 0.34, 0.33 in both spins; Co3, majority 1.00 × 3, 0.54, 0.51 and minority 1.00, 0.99, 0.49, 0.35, 0.23.", "The electrons with a U may settle in several states, and this is the lowest that a search found in this cell. The orbitals with a U have less symmetry than the starting structure, and the atoms were free to follow."]}, "run_times": {"relaxation_and_ground_state": ["The learned potential PET-OMat, first guess at the structure, which DFT may not use (16 atoms): 10 s on 4 vCPUs (AMD EPYC).", "r²SCAN+U single point, 13 runs (16 atoms): from 17 s (48 k-points, light settings) to 1.7 min (75 k-points, spin-polarised) on 4 vCPUs, summing to 10 min.", "r²SCAN+U single point, 27 runs (spin-polarised): from 10 s (32 atoms, 30 k-points, light settings) to 2.0 min (32 atoms, 168 k-points) on 16 vCPUs, summing to 15 min.", "r²SCAN+U search for the lowest filling of the orbitals, 4 runs (spin-polarised, light settings): from 2.8 min (32 atoms, 12 k-points) to 15 min (16 atoms, 18 k-points) on 4 vCPUs (Intel Xeon), summing to 33 min.", "r²SCAN+U single point (16 atoms, 75 k-points, spin-polarised): 2.2 min on 4 vCPUs (Intel Xeon).", "r²SCAN+U single point (16 atoms, 72 k-points, spin-polarised): 53 s on 16 vCPUs (Intel Xeon).", "r²SCAN+U relaxation, 4 runs (spin-polarised): from 20 s (16 atoms, 75 k-points, 2 steps) to 2.2 min (16 atoms, 336 k-points, 6 steps) on 16 vCPUs, summing to 5.0 min.", "r²SCAN+U single point with band energies, 2 runs (32 atoms, 168 k-points, spin-polarised): 42 s (bands at 45 k-points) and 98 s (bands at 169 k-points) on 16 vCPUs.", "Together these used 9.2 vCPU-hours."]}}